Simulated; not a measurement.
{"formula": "Ni2Te3", "space_group": "R-3m", "property": "Bader charges", "method": {"name": "r²SCAN+rVV10, with Bader's analysis of the density", "program": "our DFT code", "known_error": "In our tests on over 100 crystals, our DFT code's and VASP's mean charges of an element differed by 0.01 e in the median, and by about 0.3 e at most, in perchlorates, where our DFT code's match a calculation with all the electrons."}, "notes": ["Sites are numbered by element in the order of the structure's list, and are given only where an element's atoms differ by 0.05 e or more.", "A Bader charge is not an oxidation state: in a salt it's usually smaller, and in an alloy it also counts how the atoms share the space.", "Our own script averages the atoms' charges, and gives any maximum of the density on a bond between two like atoms of a non-metal or metalloid to those atoms.", "Electrons between the atoms, as in an electride, count as an atom's unless the density has a maximum there.", "The values leave out spin–orbit coupling."], "values": {"mean_charges_e": {"Ni": 0.03, "Te": -0.02}, "charges_of_unlike_sites_e": {"Ni1": 0.07, "Ni2": -0.01}, "mean_basin_volumes_Å3": {"Ni": 12.4, "Te": 27.4}}, "structure": {"cell": {"a": 3.834, "c": 50.464}, "sites": [["Ni", "6c", 0, 0, 0.0526], ["Ni", "6c", 0, 0, 0.156], ["Te", "6c", 0, 0, 0.2548], ["Te", "6c", 0, 0, 0.3603], ["Te", "6c", 0, 0, 0.4667]], "relaxed_in": "r²SCAN+rVV10", "starting_structure": "a calculated one, made by putting other elements into a structure from the Materials Project or the Crystallography Open Database and relaxing it with the learned potential PET-OMat"}, "ground_state": {"method": "r²SCAN+rVV10", "program": "our DFT code", "energy_above_hull_meV_per_atom": 31, "magnetic_order": "none"}, "run_times": {"this_property": ["Our DFT code, r²SCAN+rVV10 single point with Bader charges (10 atoms, 484 k-points): 14 s on 16 vCPUs (AMD EPYC)."]}}